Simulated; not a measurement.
{"step": "SiCl4* → SiCl3* + Cl*", "face": "ScSi(010)", "about": "Part of a network of reactions for the thermal atomic layer deposition of ScSi on itself. The slab was cut from the crystal at rev-vdW-DF2's lattice (a = 3.975, b = 9.870, c = 3.658 Å), and is 7.6 Å thick, with its lowest 50% of atoms held and Sc and Si outermost. In rev-vdW-DF2 it had the lowest surface energy of 26 endings of 9 low-index faces that aren't polar, each in its smallest cell, at chemical potentials midway between those of the film's equilibria with its two neighbouring solids. In rev-vdW-DF2's tests of this slab with Cl, CO and an adatom, a finer k-mesh than the energies' moved an energy of adsorption by up to 0.01 eV (0.6%), a wider cell (where the site was the same) by 0.007 eV (0.3%), and more held layers by 0.02 eV (1.1%), where the percentages are of those energies' mean size. Its low work function can bring the program's warning of density in the vacuum, but 7.5 Å more vacuum moved the energies of HN(CH₃)₂, CH₃ and Br by at most 0.001 eV (0.1% of their binding).", "method": "Plane-wave PAW DFT in our DFT code. rev-vdW-DF2 made the structures and vibrations, from starts that learned potentials proposed, and r²SCAN+rVV10, optB88-vdW and RPBE are single points on those structures. optB88-vdW is close kin to rev-vdW-DF2, so their agreement shows little, and RPBE has no dispersion, so it binds large fragments too weakly. A star marks what is adsorbed. Each fragment is alone in its cell on a clean face, where a film that grows is crowded and rough. Energies are electronic, with no zero-point energy unless they say so. The slab is Sc32Si32, with its lowest 32 atoms held, in a cell of 1.16 nm² by 27.5 Å, with a dipole correction. Its k-mesh is 2×2 shifted for structures and 3×3 for energies, which are extrapolated from a Gaussian smearing of 0.2 eV. Each energy had a search for lower electronic states. rev-vdW-DF2's also tested for a magnet, and the other methods have spin only where it found one. Wavenumbers are with the slab held still, so by the reduced mass the stretch of a bond to one of its atoms is too low, by up to about half where that atom is much the lighter. Reactants and products are each at their lowest found, and apart, from runs that aren't among those timed here. For a metal complex that any cycle doses, a whole silane, H2, O2, O3 and N2O, that is only among the forms in which it lands from the gas. Free molecules and solids were relaxed in rev-vdW-DF2 too, in cells and meshes of their own, and each method has one cutoff for them and the slab. Atoms count as bonded within 1.22 times the sum of their covalent radii plus 0.1 Å, and hollows of different stacking aren't told apart.", "search": "The learned potential PET-MAD began 36 scans and 80 guesses with the bonds half made, and refined the lowest, which it also tried at 24 other places. Another learned potential climbed from 32 copies of the lowest tops. DFT tried 4 of the lowest paths, and a lower one may exist. Moves between sites and conformers are taken to be faster than the step. One calculator jumped between all these structures, which is the likely cause of any warning on its trajectory's energy.", "known_errors": ["Against 15 barriers of small molecules on Ru, Rh, Ir and NiAl, derived from measurements (three are those of functionals that match molecular beams, one of them RPBE), the mean absolute error was 0.41 eV (46% of the mean size) in rev-vdW-DF2, 0.50 (55%) in r²SCAN+rVV10, 0.35 (39%) in optB88-vdW and 0.16 (18%) in RPBE. On average rev-vdW-DF2 put the 7 from the gas 0.56 eV (77%) too low, the 5 splittings on the surface 0.29 eV (31%) too low and the 3 recombinations 0.28 eV (22%) too high. In rev-vdW-DF2, 29 differences between them of over 0.2 eV (0.87 on average) were 58% off, and 86% had the right sign. So rev-vdW-DF2 missed our pass mark (0.2 eV and 25%, with differences under 50% off and 85% right in sign). RPBE met it. Trends between faces are barely tested. No measured case had a halogen, a precursor or a large ligand, or was on Mo or a silicide.", "A random 162 steps were searched again on PET-MAD alone, about three times as hard and from another seed. In rev-vdW-DF2 its top was over 0.1 eV lower (about 14% of a typical barrier) in 24, and that much higher in 11. Only 10 of the lower ones were converged saddles that lead to the products, and those were at most 0.5 eV lower.", "As a test of the program alone, VASP made r²SCAN+rVV10 single points on the same structures for 1099 steps of smaller fragments without spin. Its barriers differed from our DFT code's by a mean 0.004 eV (0.6% of their mean size), and by at most 0.03."], "outcome": "On the lowest proposed path DFT found no saddle, and its start relaxed straight to the products. The top is no stationary point: DFT relaxed it with its reacting coordinates held where PET-MAD's path was highest, and with springs on any other bond within the adsorbate that was about to part.", "in_rev-vdW-DF2": {"apart": {"Cl*": "Cl to 2 Sc", "SiCl3*": "Si to 1 Sc; Cl to 1 Sc; Cl to 2 Sc"}, "along_the_path": {"top": {"eV_against_the_top_on_the_structures_mesh": 0.0, "parting_Si2–Cl4_Å": 2.05, "bonded": "Cl to 1 Sc"}, "after": {"eV_against_the_top_on_the_structures_mesh": -3.62, "parting_Si2–Cl4_Å": 5.28, "bonded": "Si to 1 Sc; Cl to 2 Sc (×2); Cl to 1 Sc"}}, "at_the_top": {"bonds_to_the_slab_Å": {"Cl3–Sc(s)": [2.78]}, "own_bonds_Å": {"Cl1–Si2": 2.05, "Si2–Cl3": 2.08, "Si2–Cl4": 2.05, "Si2–Cl5": 2.05}, "bader_charge_e": -0.23, "bader_charges_e": {"Cl1": -0.72, "Si2": 2.77, "Cl3": -0.79, "Cl4": -0.76, "Cl5": -0.72}, "work_function_eV": {"clean": 2.93, "with_it": 3.02}, "d_band_centre_of_the_bonded_atoms_when_clean_eV": 1.38, "largest_move_of_a_slab_atom_Å": 0.03, "wavenumbers_cm-1": "23i 14i 12 16 39 63 124 139 174 181 190 282 529 565 570", "structure_Å": "Cl1 0.00 0.00 5.36; Si2 1.72 0.12 4.26; Cl3 1.42 1.48 2.71; Cl4 2.19 -1.72 3.49; Cl5 3.26 0.82 5.41; Sc(s) 1.59 0.77 0.03"}}, "notes": ["SiCl4* has no energy, as it relaxed to SiCl3* + Cl*."], "doubts": ["Some of these results are doubtful; see the notes after them."], "notes_on_the_results": {"doubts": ["On PET-MAD the molecule broke as it landed in 86 of 112 tries, so it probably also has a faster way to split than this one."]}, "run_times": ["a search for a fragment's poses with the learned potential PET-MAD (69 atoms): 777 s on 16 vCPUs (AMD EPYC).", "a search for a step's saddles with the learned potential PET-MAD (69 atoms): 3,028 s on 16 vCPUs (Intel Xeon).", "rev-vdW-DF2 search for a saddle and its ends in our DFT code, with the learned potential PET-MAD choosing the steps, 2 runs (69 atoms): 760 to 3,000 s each on 16 vCPUs (Intel Xeon).", "rev-vdW-DF2 relaxation of a slab in our DFT code (64 atoms): 66 s on 16 vCPUs (Intel Xeon).", "rev-vdW-DF2 single point on a slab in our DFT code, with a search for lower electronic states, 3 runs (64 to 69 atoms): 44 to 457 s each on 16 vCPUs (Intel Xeon).", "r²SCAN+rVV10 single point on a slab in our DFT code, with a search for lower electronic states, 2 runs (64 to 69 atoms): 285 to 309 s each on 16 vCPUs (Intel Xeon).", "optB88-vdW single point on a slab in our DFT code, with a search for lower electronic states, 2 runs (64 to 69 atoms): 57 to 156 s each on 16 vCPUs (Intel Xeon).", "RPBE single point on a slab in our DFT code, with a search for lower electronic states, 2 runs (64 to 69 atoms): 35 to 38 s each on 16 vCPUs (AMD EPYC).", "searches for saddles and their ends with a learned potential, and not DFT (69 atoms): 25 s on one shared H100.", "rev-vdW-DF2 force constants of an adsorbate by finite differences in our DFT code (69 atoms): 509 s on 16 vCPUs (Intel Xeon)."]}